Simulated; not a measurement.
{"formula": "Sc2NbC2", "space_group": "C2/c", "property": "plasma frequency and Fermi velocity", "method": {"name": "r²SCAN", "program": "The DFT code and BoltzTraP2 26.3.1", "known_error": "In our tests on 28 metals, its plasma frequencies missed the measured ones by 13% in the median and were mostly too high, most of all in the magnets Fe and FeSn, at 1.7 and 2.6 times the measured."}, "notes": ["BoltzTraP2 interpolated the bands from 424 irreducible k-points. The sums over the Fermi surface are at 300 K, without spin–orbit coupling. The plasma frequency is Drude's, unscreened. All electrons are taken to have one mean free path λ, which isn't calculated. Correlations that make electrons heavier are left out."], "values": {"plasma_frequency_eV": 2.63, "rms_fermi_velocity_1e5_m_per_s": 3.36, "resistivity_times_mean_free_path_1e-16_ohm_m2": 25.2, "lowest_plasma_frequency_eV": 2.08, "highest_plasma_frequency_eV": 3.12, "resistivity_times_mean_free_path_along_best_axis_1e-16_ohm_m2": 18.3, "resistivity_times_mean_free_path_along_worst_axis_1e-16_ohm_m2": 36.5}, "structure": {"cell": {"a": 5.598, "b": 9.801, "c": 5.625, "beta": 108.02}, "sites": [["Sc", "4e", 0, 0.0794, 0.25], ["Sc", "4e", 0, 0.7577, 0.25], ["Nb", "4e", 0, 0.4422, 0.25], ["C", "8f", 0.2338, 0.4203, 0.9968]], "relaxed_in": "r²SCAN", "starting_structure": "a calculated one from the Alexandria database"}, "ground_state": {"method": "r²SCAN", "program": "dft", "energy_above_hull_meV_per_atom": 28, "magnetic_order": "none"}, "notes_on_the_results": {"notes": ["The plasma frequency is 3.12 eV at 16° from the normal to the bc plane, 2.58 along b and 2.08 at 16° from c, with a root mean square of 2.63. On their own k-mesh, these sums have 0.34 states per eV and atom at the Fermi level.", "The resistivity times λ is 18.3 × 10⁻¹⁶ Ω m² at 17° from the normal to the bc plane, 27.1 along b and 36.5 at 17° from c, with a harmonic mean of 25.2.", "The remaining notes are on the crystal's structure and ground state.", "The crystal lies 28 meV per atom above another structure of this formula, one from our own calculations in space group P-3m1."]}, "run_times": {"this_property": ["r²SCAN single point with band energies, 3 runs (10 atoms, 288 k-points): from 11 s (bands at 424 k-points) to 17 s (bands at 320 k-points) on 16 vCPUs (AMD EPYC), summing to 40 s.", "BoltzTraP2, band interpolation and Boltzmann transport, 2 runs (10 atoms, 4 bands): 4 s (159 irreducible k-points) and 4 s (424 irreducible k-points) on 4 vCPUs.", "Together these used 11 vCPU-minutes."]}}